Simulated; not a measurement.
{"formula": "MnInBr3", "space_group": "Pnma", "property": "band gap", "method": {"name": "HSE06, without phonons or spin–orbit coupling", "program": "dft", "known_error": "We have no test on such magnets, and in our tests on 44 magnetic insulators of 3d metals HSE06 missed the measured gap by 0.7 eV on average."}, "notes": ["HSE06's band edges were sought on its k-mesh, at points where the ground state's bands lie at or near their edges, and where its own levels pointed to a narrower gap. So a place that symmetry doesn't fix is usually taken from those bands, and is only rough.", "HSE06 with spin–orbit coupling isn't set up here for magnets.", "Spin–orbit coupling, which is left out, may change this gap.", "Coordinates of k are in the reciprocal axes of the conventional cell.", "The remaining notes are on the crystal's structure and ground state.", "r²SCAN+U+rVV10 can choose the wrong magnetic order, or give one to a crystal that really has none."], "structure": {"cell": {"a": 9.398, "b": 3.961, "c": 15.195}, "sites": [["Mn", "4c", 0.1626, 0.25, 0.0559], ["In", "4c", 0.4611, 0.25, 0.8245], ["Br", "4c", 0.0241, 0.25, 0.8967], ["Br", "4c", 0.1706, 0.25, 0.4965], ["Br", "4c", 0.2792, 0.25, 0.2118]], "relaxed_in": "r²SCAN+U+rVV10 (U = 1.7 eV on Mn)", "starting_structure": "a calculated one from the Materials Project"}, "values": {"band_gap_eV": 2.46, "gap_type": "indirect", "valence_top_at": "near k = (0.11, 0, 0)", "conduction_bottom_at": "near k = (0, 0.49, 0)", "least_direct_gap_eV": 2.87, "least_direct_gap_at": "near k = (0, 0.49, 0)", "band_gap_with_spin_orbit_eV": null, "sizes_of_the_largest_moments_within_atomic_spheres_μB": {"Mn": 4.52}}, "ground_state": {"method": "r²SCAN+U+rVV10", "program": "dft", "energy_above_hull_meV_per_atom": 0, "band_gap_eV": 2.06, "magnetic_order": "antiferromagnetic"}, "run_times": {"this_property": ["HSE06 single point with band energies (20 atoms, 24 k-points, bands at 5 k-points, spin-polarised): 48 s on 32 vCPUs (AMD EPYC).", "PBEsol+U single point (20 atoms, 6 k-points, spin-polarised): 8 s on 4 vCPUs (Intel Xeon 6975P-C).", "HSE06 single point (20 atoms, 24 k-points, spin-polarised): 4.6 min on 32 vCPUs (Intel Xeon).", "Together these used 2.9 vCPU-hours."]}}